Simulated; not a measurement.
{"formula": "Ca4LaMg5", "space_group": "P4/mmm", "property": "electric field gradients and quadrupole couplings", "method": {"name": "r²SCAN", "program": "dft", "known_error": "In our tests on 74 crystals, none a known magnet or with a U, 83 quadrupole couplings lay typically 10% from the measured ones, but small ones can be far off, and in four salts with nearly degenerate d orbitals Fe's Mössbauer splittings were mostly 1.6 to 3 times too large."}, "notes": ["The gradients are for atoms at rest. Vzz is the tensor's principal value of largest size. A coupling is the size of eQVzz/h, for the isotope's tabulated quadrupole moment Q (Stone, IAEA, INDC(NDS)-0833, 2021). A site's number counts its element's sites in the structure's order.", "The gradients are those of the magnetic state, whose order, uneven filling of the orbitals or slight distortion can give a site a gradient or an asymmetry that the structure's symmetry forbids. Where it makes a site's atoms differ, the largest is given. An NQR line leaves out the hyperfine field of that order, which would split it."], "caution": "Some of these results are doubtful; see the notes after them.", "structure": {"cell": {"a": 3.958, "c": 20.119}, "sites": [["Ca", "2g", 0, 0, 0.2014], ["Ca", "2g", 0, 0, 0.4004], ["La", "1a", 0, 0, 0], ["Mg", "1d", 0.5, 0.5, 0.5], ["Mg", "2h", 0.5, 0.5, 0.102], ["Mg", "2h", 0.5, 0.5, 0.3016]], "relaxed_in": "r²SCAN", "starting_structure": "a calculated one from the Alexandria database"}, "values": {"sites": {"Ca1": {"Vzz_1e21_V_per_m2": -0.42, "asymmetry": 0.0, "isotope": "43Ca", "quadrupole_coupling_size_MHz": 0.413, "highest_NQR_line_MHz": 0.089}, "Ca2": {"Vzz_1e21_V_per_m2": -0.06, "asymmetry": 0.0, "isotope": "43Ca", "quadrupole_coupling_size_MHz": 0.055, "highest_NQR_line_MHz": 0.012}, "La": {"Vzz_1e21_V_per_m2": -1.18, "asymmetry": 0.0, "Vzz_axis": "along c", "isotope": "139La", "quadrupole_coupling_size_MHz": 5.88, "highest_NQR_line_MHz": 1.26}, "Mg1": {"Vzz_1e21_V_per_m2": -0.01}, "Mg2": {"Vzz_1e21_V_per_m2": 0.04}, "Mg3": {"Vzz_1e21_V_per_m2": -0.11, "asymmetry": 0.0, "isotope": "25Mg", "quadrupole_coupling_size_MHz": 0.547, "highest_NQR_line_MHz": 0.164}}}, "ground_state": {"method": "r²SCAN", "program": "dft", "energy_above_hull_meV_per_atom": 20, "magnetic_order": "ferromagnetic", "kind_of_order_is_decided_in_this_method": false}, "notes_on_the_results": {"notes": ["At Ca1, Ca2, Mg1, Mg2 and Mg3, a coarser mesh of k-points may change the gradient by up to a quarter, or by 0.04 × 10²¹ V/m² where it is small.", "At Mg1 the asymmetry comes out as 0.00, and 25Mg's coupling and highest NQR line as 0.035 and 0.011 MHz. Only Vzz is given as a value, and it shows only that the gradient is near zero, since in a metal so small a one may be mostly the k-mesh's noise.", "At Mg2 the asymmetry comes out as 0.00, and 25Mg's coupling and highest NQR line as 0.17 and 0.051 MHz. Only Vzz is given as a value, and it shows only that the gradient is near zero, since in a metal so small a one may be mostly the k-mesh's noise.", "The remaining notes are on the crystal's structure and ground state.", "The magnetic order is undecided, since the lowest states are too close to rank with confidence. DFT often gives a metal weak moments that the real one lacks, so this one's may not be real."]}, "run_times": {"this_property": ["r²SCAN single point with electric field gradients, 2 runs (10 atoms, spin-polarised): 36 s (576 k-points) and 60 s (1,350 k-points) on 16 vCPUs (AMD EPYC)."]}}